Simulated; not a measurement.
{"formula": "AgBiOSe", "space_group": "P4/nmm", "property": "lattice thermal conductivity", "of": {"temperature_K": 600}, "method": {"name": "the phonons' Boltzmann equation with three-phonon, four-phonon and isotope scattering, and wave-like tunnelling between branches, on forces from r²SCAN", "program": "The DFT code, phono3py 4.13 and FourPhonon 1.3, with our own scripts for the force constants", "known_error": "In our tests near 300 K, some in PBEsol, crystals that were too anharmonic for this method or had imaginary modes came out at 0.3 to 4 times the measured value."}, "notes": ["The crystal is taken as perfectly ordered, and any mixing of its elements on one kind of site, as in a solid solution, would usually lower the conductivity, and greatly if their masses differ widely.", "Wavevectors q are in the reciprocal axes of the conventional cell.", "The vibrations are calculated without spin–orbit coupling, which can shift them with such heavy atoms.", "The remaining notes are on the crystal's structure and ground state.", "The ground state's two gaps alone don't show whether spin–orbit coupling has inverted the bands.", "r²SCAN puts Cu's and Ag's filled d levels too high, so such a compound's gap is typically 0.6 to 1.1 eV too narrow, and can close.", "With spin–orbit coupling a gap in r²SCAN is usually too narrow, unless the bands are inverted, so it needn't be nearer the real one than the gap without."], "caution": "Some of these results are doubtful; see the notes after them.", "values": {"conductivity_W_per_m_K": null}, "structure": {"origin_choice": 2, "cell": {"a": 3.992, "c": 9.575}, "sites": [["Ag", "2a", 0.75, 0.25, 0], ["Bi", "2c", 0.25, 0.25, 0.3716], ["O", "2b", 0.75, 0.25, 0.5], ["Se", "2c", 0.25, 0.25, 0.7982]], "relaxed_in": "r²SCAN", "starting_structure": "a calculated one, made by putting other elements into a structure from the Materials Project or the Crystallography Open Database and relaxing it with the learned potential PET-OMat"}, "ground_state": {"method": "r²SCAN", "program": "dft", "energy_above_hull_meV_per_atom": 0, "magnetic_order": "none"}, "notes_on_the_results": {"notes": ["The conductivity isn't settled, since at 600 K the calculated widths of its phonons are on average 34.3% of their frequencies, counting none as over 100%, and we trust this perturbation theory only up to 8%. The fitted force constants give no imaginary phonon.", "The solution itself came to 0.59 W/(m K), as a mean over directions. That and the figures below may be far off, and count as no values. In our tests, crystals that were too anharmonic mostly came out at 0.4 to 0.9 times their measured conductivities, but CuI at 4 times. The force constants were fitted to the forces in 90 randomly displaced supercells, with Born charges found by perturbation theory with r²SCAN.", "By direction, the solution came to 0.74 W/(m K) in the plane of a and b, and 0.29 along c.", "The heat capacity is 2.13 MJ/(m³ K). In displacements as large as classical thermal motion's, the cubic forces are 30% of the harmonic ones. The strongest bonds set that figure, which says little of a loosely held atom. Over all the modes, most of which carry little heat, the phonons' widths are on average 34.3% of their frequencies. Four-phonon collisions make 30% of the scattering of those that carry the heat.", "Half of the heat is carried by phonons below 67 cm⁻¹, and nine tenths below 328, in a spectrum that reaches 480 and whose widest gap runs from 178 to 214. Half is carried by free paths of over 0.47 nm, in modes that hold 10% of the heat capacity. Half is carried by phonons that are faster than 2.0 km/s, and half by those that live longer than 0.23 ps. These medians follow whichever modes still carry the heat, so more scattering can raise them. Those figures are of the mean over directions. In the worst one, half of the heat is carried by modes that hold 0.10% of the heat capacity, and the carriers' velocities have a median component that way of 1.5 km/s, and their lifetimes a median of 1.6 ps. In the best, those are 7.0%, 1.7 km/s and 0.21 ps.", "By frequency, in steps of 50 cm⁻¹ from zero, the shares of the heat are 42, 23, 7, 1, 4, 8, 8 and 4%, with 3% above 400. By branch, counted from the lowest at each wavevector, the first 6 carry 12, 15, 11, 3, 3 and 5%, and the other 18 together 50%.", "These are the 8 modes with the largest shares of the heat on this mesh of 1,125 wavevectors, each with its number of equivalent wavevectors, its frequency, speed and lifetime, and their joint share: branch 3 at q = (1/15, 0, 0), ×4, 21 cm⁻¹, 3.8 km/s, 3.4 ps, 2.8%; branch 3 at q = (0, 0, 1/5), ×2, 25 cm⁻¹, 3.4 km/s, 4.8 ps, 2.2%; branch 1 at q = (1/15, 0, 0), ×4, 9 cm⁻¹, 1.7 km/s, 12 ps, 2.1%; branch 2 at q = (1/15, 0, 1/5), ×8, 17 cm⁻¹, 1.8 km/s, 5.2 ps, 2.0%; branch 3 at q = (1/15, 0, 1/5), ×8, 30 cm⁻¹, 2.8 km/s, 1.6 ps, 1.5%; branch 2 at q = (1/15, 1/15, 1/5), ×8, 21 cm⁻¹, 1.9 km/s, 3.7 ps, 1.3%; branch 2 at q = (1/15, 0, 0), ×4, 13 cm⁻¹, 2.1 km/s, 3.9 ps, 1.0%; branch 2 at q = (2/15, 1/15, 1/5), ×16, 25 cm⁻¹, 1.5 km/s, 1.9 ps, 0.7%. The modes nearest Γ also stand for the longer waves that the mesh misses, so their shares, and those of the lowest frequencies, depend on the mesh. The four-phonon rates are sampled at random, so the lifetime and share of a mode that is scattered mostly that way can be far off.", "It would be 24% higher without four-phonon scattering, the same with one isotope of each element, and 2% lower by relaxation times, which treat every collision as resisting the flow. Tunnelling between modes gives 53% of it, or 0.31 W/(m K), which is left out of the shares of the heat above. Our own correction for the longest sound waves, which phono3py's mesh samples poorly, gives 3% of the conductivity. In grains of 100 nm, whose walls scatter every phonon, it is 0.58 W/(m K), or 98% as much. That includes 0.31 W/(m K) of tunnelling, which was calculated again with the walls' scattering added to the modes' widths. Of the heat in those grains, tunnelling aside, half is carried below 68 cm⁻¹ and nine tenths below 329, and the lowest three branches carry 37%. With tunnelling, the conductivity within such a grain is 0.73 W/(m K) along a, 0.73 along b and 0.28 along c. Tunnelling isn't calculated again for the mean values without four-phonon scattering and with one isotope of each element, but is held at 0.31 W/(m K).", "By the fitted force constants, the lowest optical mode at Γ is 24 cm⁻¹, moving the atoms mostly perpendicular to c, with 51% of its kinetic energy on Se and 42% on Bi; and the lowest mode of the waves that double the cell, at A, is 14 cm⁻¹, moving the atoms mostly perpendicular to c, with 100% of its kinetic energy on Ag. Under 40 cm⁻¹ the fit can be off by tens of cm⁻¹, and can hide a weak instability. A mode can be low because its atoms are heavy, so these shares needn't show which atom is held most loosely.", "At 600 K its phonons are strongly damped. Heat then also shifts their frequencies, which is left out, and can change the value by a third or more.", "In its harmonic spectrum, by frozen waves, a mode at Γ or on the zone's boundary is too soft, beside the calculation's noise, to be sure of its frequency or that it's real."]}, "run_times": {"this_property": ["Drawing of randomly displaced supercells: 1 s on 4 vCPUs (Intel Xeon).", "r²SCAN single point, 82 runs: from 14 s (24 atoms, 12 k-points) to 43 s (40 atoms, 2×2×2 k-mesh) on 4 vCPUs (AMD EPYC), summing to 41 min.", "r²SCAN single point, 12 runs: from 13 s (24 atoms, 36 k-points) to 26 s (40 atoms, 3×3×3 k-mesh) on 16 vCPUs (AMD EPYC), summing to 3.4 min.", "r²SCAN DFPT permittivity and Born charges with their ground state (8 atoms, 144 k-points, 486-point k-mesh for the density and further k-points of its own for the field's response): 43 s on 16 vCPUs (AMD EPYC).", "phono3py and FourPhonon, phonon Boltzmann transport with three-phonon scattering and randomly sampled four-phonon processes, after a fit of force constants to given forces (8 atoms, 1,125 three-phonon q-points): 1.9 min on 16 vCPUs (AMD EPYC).", "Together these used 4.3 vCPU-hours."]}}